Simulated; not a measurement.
{"formula": "BaSc4Si5O17", "space_group": "P2_1/m", "property": "electric field gradients and quadrupole couplings", "method": {"name": "r²SCAN", "program": "dft", "known_error": "In our tests on 74 crystals, 83 quadrupole couplings of various elements lay typically 10% from the measured ones, and within 25% four times in five, though small ones can be far off."}, "notes": ["The gradients are for atoms at rest. Vzz is the tensor's principal value of largest size. A coupling is the size of eQVzz/h, for the isotope's tabulated quadrupole moment Q (Stone, IAEA, INDC(NDS)-0833, 2021). A site's number counts its element's sites in the structure's order.", "The remaining notes are on the crystal's structure and ground state.", "The gap in r²SCAN is typically 20 to 30% too narrow, by our tests."], "caution": "Some of these results are doubtful; see the notes after them.", "values": {"sites": {"Ba": {"Vzz_1e21_V_per_m2": 11.3, "asymmetry": 0.18, "isotope": "137Ba", "quadrupole_coupling_size_MHz": 64.7, "highest_NQR_line_MHz": 32.5}, "Sc1": {"Vzz_1e21_V_per_m2": 3.95, "asymmetry": 0.4, "Vzz_axis": "at 85° to its shortest bond (to O)", "isotope": "45Sc", "quadrupole_coupling_size_MHz": 21.0, "highest_NQR_line_MHz": 4.42}, "Sc2": {"Vzz_1e21_V_per_m2": 2.98, "asymmetry": 0.8, "Vzz_axis": "at 85° to its shortest bond (to O)", "isotope": "45Sc", "quadrupole_coupling_size_MHz": 15.8, "highest_NQR_line_MHz": 3.16}, "Si1": {"Vzz_1e21_V_per_m2": -1.92, "asymmetry": 0.88}, "Si2": {"Vzz_1e21_V_per_m2": -1.92, "asymmetry": 0.89}, "Si3": {"Vzz_1e21_V_per_m2": 3.38, "asymmetry": 0.36}, "O1": {"Vzz_1e21_V_per_m2": 8.94, "asymmetry": 0.16, "isotope": "17O", "quadrupole_coupling_size_MHz": 5.53, "highest_NQR_line_MHz": 1.65}, "O2": {"Vzz_1e21_V_per_m2": 4.3, "asymmetry": 0.48, "isotope": "17O", "quadrupole_coupling_size_MHz": 2.66, "highest_NQR_line_MHz": 0.767}, "O3": {"Vzz_1e21_V_per_m2": 5.07, "asymmetry": 0.13, "isotope": "17O", "quadrupole_coupling_size_MHz": 3.14, "highest_NQR_line_MHz": 0.939}, "O4": {"Vzz_1e21_V_per_m2": 7.64, "asymmetry": 0.44, "isotope": "17O", "quadrupole_coupling_size_MHz": 4.73, "highest_NQR_line_MHz": 1.37}, "O5": {"Vzz_1e21_V_per_m2": 5.22, "asymmetry": 0.46, "isotope": "17O", "quadrupole_coupling_size_MHz": 3.23, "highest_NQR_line_MHz": 0.934}, "O6": {"Vzz_1e21_V_per_m2": 4.15, "asymmetry": 0.4, "isotope": "17O", "quadrupole_coupling_size_MHz": 2.57, "highest_NQR_line_MHz": 0.749}, "O7": {"Vzz_1e21_V_per_m2": 4.38, "asymmetry": 0.49, "isotope": "17O", "quadrupole_coupling_size_MHz": 2.71, "highest_NQR_line_MHz": 0.781}, "O8": {"Vzz_1e21_V_per_m2": 4.7, "asymmetry": 0.17, "isotope": "17O", "quadrupole_coupling_size_MHz": 2.91, "highest_NQR_line_MHz": 0.868}, "O9": {"Vzz_1e21_V_per_m2": 5.52, "asymmetry": 0.84, "isotope": "17O", "quadrupole_coupling_size_MHz": 3.42, "highest_NQR_line_MHz": 0.929}, "O10": {"Vzz_1e21_V_per_m2": 4.18, "asymmetry": 0.19, "isotope": "17O", "quadrupole_coupling_size_MHz": 2.59, "highest_NQR_line_MHz": 0.77}}}, "structure": {"cell": {"a": 5.311, "b": 19.442, "c": 6.601, "beta": 107.36}, "sites": [["Ba", "2e", 0.2332, 0.25, 0.3081], ["Sc", "4f", 0.3062, 0.0372, 0.6131], ["Sc", "4f", 0.3615, 0.6597, 0.0348], ["Si", "2e", 0.0568, 0.25, 0.7724], ["Si", "4f", 0.1976, 0.063, 0.0885], ["Si", "4f", 0.2343, 0.6319, 0.5065], ["O", "2a", 0, 0, 0], ["O", "2e", 0.3616, 0.25, 0.9154], ["O", "2e", 0.8431, 0.25, 0.9033], ["O", "4f", 0.0145, 0.1833, 0.616], ["O", "4f", 0.0251, 0.1303, 0.0968], ["O", "4f", 0.0898, 0.5596, 0.5221], ["O", "4f", 0.3743, 0.0746, 0.9253], ["O", "4f", 0.3768, 0.6687, 0.73], ["O", "4f", 0.386, 0.036, 0.3191], ["O", "4f", 0.4296, 0.6274, 0.3568]], "relaxed_in": "r²SCAN", "starting_structure": "a guess, made by putting other elements into another crystal's structure, and relaxing or resizing it with learned potentials"}, "ground_state": {"method": "r²SCAN", "program": "dft", "energy_above_hull_meV_per_atom": 0, "magnetic_order": "none"}, "notes_on_the_results": {"notes": ["Where the asymmetry is near 1, Vzz's sign and axis say little."]}, "run_times": {"this_property": ["r²SCAN single point with electric field gradients (54 atoms, 60 k-points): 37 s on 16 vCPUs (AMD EPYC)."]}}